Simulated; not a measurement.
{"formula": "Mg3Zr5", "space_group": "Cmmm", "property": "plasma frequency and Fermi velocity", "method": {"name": "r²SCAN", "program": "The DFT code and BoltzTraP2 26.3.1", "known_error": "In our tests on 28 metals, its plasma frequencies missed the measured ones by 13% in the median and were mostly too high, most of all in the magnets Fe and FeSn, at 1.7 and 2.6 times the measured."}, "notes": ["BoltzTraP2 interpolated the bands from 729 irreducible k-points. The sums over the Fermi surface are at 300 K, without spin–orbit coupling. The plasma frequency is Drude's, unscreened. All electrons are taken to have one mean free path λ, which isn't calculated. Correlations that make electrons heavier are left out.", "These are the figures of the magnetic order that is given, and can change much with that order."], "caution": "The crystal's structure or ground state is in some doubt; see the notes after the results.", "values": {"plasma_frequency_eV": 2.47, "rms_fermi_velocity_1e5_m_per_s": 2.24, "resistivity_times_mean_free_path_1e-16_ohm_m2": 19.4, "lowest_plasma_frequency_eV": 2.25, "highest_plasma_frequency_eV": 2.86, "resistivity_times_mean_free_path_along_best_axis_1e-16_ohm_m2": 14.5, "resistivity_times_mean_free_path_along_worst_axis_1e-16_ohm_m2": 24.5}, "structure": {"cell": {"a": 8.314, "b": 9.606, "c": 4.486}, "sites": [["Mg", "2a", 0, 0, 0], ["Mg", "4h", 0.2265, 0, 0.5], ["Zr", "2b", 0.5, 0, 0], ["Zr", "4e", 0.25, 0.25, 0], ["Zr", "4j", 0, 0.2823, 0.5]], "relaxed_in": "r²SCAN", "starting_structure": "a calculated one from the Alexandria database"}, "ground_state": {"method": "r²SCAN", "program": "dft", "energy_above_hull_meV_per_atom": 88, "magnetic_order": "antiferromagnetic"}, "notes_on_the_results": {"notes": ["The plasma frequency is 2.86 eV along c, 2.26 along a and 2.25 along b, with a root mean square of 2.47. On their own k-mesh, these sums have 1.04 states per eV and atom at the Fermi level.", "The resistivity times λ is 14.5 × 10⁻¹⁶ Ω m² along c, 22.1 along a and 24.5 along b, with a harmonic mean of 19.4.", "The remaining notes are on the crystal's structure and ground state.", "Another structure of this formula, one from Alexandria in space group Pmm2, lies 34 meV per atom below the crystal.", "DFT often gives a metal weak moments that the real one lacks, so this one's may not be real."]}, "run_times": {"this_property": ["r²SCAN single point with band energies, 8 runs (16 atoms, 256 k-points, spin-polarised): from 61 s (bands at 46 k-points) to 2.6 min (bands at 320 k-points) on 16 vCPUs (Intel Xeon), summing to 14 min.", "BoltzTraP2, band interpolation and Boltzmann transport, 4 runs (16 atoms): from 5 s (26 bands, 280 irreducible k-points) to 8 s (26 bands, 729 irreducible k-points) on 4 vCPUs (Intel Xeon), summing to 26 s.", "Together these used 3.9 vCPU-hours."]}}